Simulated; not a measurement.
{"formula": "Ba4Bi2O", "space_group": "I4mm", "property": "point defect", "of": {"defect": "Gd on Ba's site", "site": ["Ba", "4b", 0, 0.5, 0.1632]}, "method": {"name": "HSE06 supercell at one k-point, with the atoms held where r²SCAN+rVV10 left them after a search in PBEsol, and corrected for its size, with the 4f electrons of Gd held in the core, as many as Gd³⁺ has", "program": "VASP 6.6.1, with our DFT code for the band gap and the permittivities, and pydefect 0.10.1 for the correction", "known_error": "This sort of defect wasn't checked systematically, but donors' levels deeper than 0.1 eV were 0.3 eV from measured ones on average, and anion vacancies' 0.5 eV; any level at which the 4f shell of Gd gains or loses an electron is missing, and so is any charge that needs one."}, "notes": ["Only the nearest neighbours are listed, so longer bonds may be left out.", "A shallow level's depth isn't the hybrid's own, since the model takes its mass and permittivity from the study in r²SCAN.", "The remaining notes are on the crystal's structure and ground state.", "The ground state's two gaps alone don't show whether spin–orbit coupling has inverted the bands.", "Without spin–orbit coupling, the gap in r²SCAN+rVV10 of a compound of Pb, Bi or Po can be far wider than the real one, as it is in PbTe and Bi₂Te₃.", "With spin–orbit coupling a gap in r²SCAN+rVV10 is usually too narrow, unless the bands are inverted, so it needn't be nearer the real one than the gap without."], "caution": "Some of these results are doubtful; see the notes after them.", "values": {"host_band_gap_eV": 1.07, "stable_charges": [1, 0], "transition_levels": [{"charges": "+1/0", "above_valence_band_eV": 1.07, "below_conduction_band_eV": 0.0, "kind": "shallow donor"}]}, "structure": {"cell": {"a": 5.26, "c": 18.766}, "sites": [["Ba", "2a", 0, 0, 0], ["Ba", "2a", 0, 0, 0.3436], ["Ba", "4b", 0, 0.5, 0.1632], ["Bi", "2a", 0, 0, 0.5276], ["Bi", "2a", 0, 0, 0.8023], ["O", "2a", 0, 0, 0.144]], "relaxed_in": "r²SCAN+rVV10", "starting_structure": "a calculated one from the Materials Project"}, "ground_state": {"method": "r²SCAN+rVV10", "program": "our DFT code", "energy_above_hull_meV_per_atom": 0, "magnetic_order": "none"}, "notes_on_the_results": {"notes": ["Charges from +1 to −1 were calculated, in a supercell of 56 atoms whose images lie 10.5 Å apart. There, at one mean-value k-point, away from Γ, VASP relaxed eleven defect structures with PBEsol, and then, with r²SCAN+rVV10, the best at each charge that the defect held. A relaxation stops, often at its first step in the second functional, once it is predicted to gain under 4 meV more in the first or 8 meV in the second, and that gain is counted. One that runs out of steps may have up to 50 meV left. The size correction (after Kumagai and Oba) uses a static permittivity of 19 to 24 by axis. Of three sites it is on the one that is lowest at a charge of +1, by 0.66 and 1.65 eV in PBEsol. Its other charges were started only there, and on another site its levels may differ.", "VASP then ran HSE06 on two of the defect's structures and on the perfect cell, with the atoms held. Those are the states that were stable in r²SCAN or might become so, and the hybrid hasn't tested any other charge. The valence-band top is the perfect cell's highest level, moved by r²SCAN's step from its k-point to the true top, and the gap of 1.1 eV is HSE06's by our DFT code. These values leave out spin–orbit coupling, which narrows the ground state's gap by 0.52 eV.", "As the Fermi level rises through the gap, the defect's charge goes from +1 to 0. (+1/0) is shallow: no deeper state of its electron was found, and a hydrogen-like model with a calculated band mass of 0.22 free-electron masses binds it by under 0.01 eV. No negative state was found to be stable in the gap.", "Counting from the valence-band top, the study from r²SCAN+rVV10's energies, in the same gap, has (+1/0) shallow, under 0.01 eV from the conduction-band bottom by a hydrogen-like model.", "At a charge of +1, it has 2 O at 2.26 Å and 4 Bi at 3.48 to 3.61 Å, where Ba had 2 O at 2.65 Å and 4 Bi at 3.66 to 3.71 Å.", "The 4f electrons of Gd are held in the core, so any band edge, level or trapping that they would bring is left out. At a charge of −1 the extra electrons spread widely from each of the search's usual starting structures that settled in PBEsol, whose conduction band lies too low. So three distorted starting structures were relaxed again at a k-point where that band lies 0.24 eV higher. None gave a settled structure with those electrons localised in the gap. A DX centre isn't ruled out."]}, "run_times": {"this_property": ["Our DFT code, r²SCAN single point, 2 runs (7 atoms): 6 s (36 k-points) and 18 s (147 k-points) on 4 vCPUs (Intel Xeon).", "Our DFT code, r²SCAN single point with band energies, 2 runs (7 atoms, 100 k-points): 8 s (bands at 3 k-points) and 15 s (bands at 59 k-points) on 4 vCPUs.", "Our DFT code, HSE06 single point with band energies (7 atoms, 75 k-points, bands at 1 k-point): 65 s on 16 vCPUs (AMD EPYC).", "Our DFT code, r²SCAN single point with band energies (7 atoms, 64 k-points, bands at 4 k-points): 9 s on 4 vCPUs (AMD EPYC).", "Our DFT code, r²SCAN DFPT Γ-point phonons, permittivity and Born charges with their ground state (7 atoms, 100 k-points, 600-point k-mesh for the density and further k-points of its own for the field's response): 52 s on 16 vCPUs (AMD EPYC).", "pydefect, finite-size charge corrections, 15 runs: 2 to 3 s each on 4 vCPUs, summing to 33 s.", "Its runs, timed or not, include those on the perfect crystal, and the semilocal search for the defect's structures."]}}